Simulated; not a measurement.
{"formula": "Y5PSe5", "space_group": "C2/m", "property": "optical response and colour of a metal", "method": {"name": "r²SCAN+rVV10", "program": "dft", "known_error": "In our tests on 21 metals, its reflectance near 633 nm missed the measured one by 4 percentage points in the median, but by 19 to 28 in copper, TiN and AuAl₂, and in an earlier test by 38 in VN."}, "notes": ["The spectrum is that of independent particles, without local fields or spin–orbit coupling. The free electrons' damping isn't calculated, but taken as 0.1 eV. The transitions between bands are smeared by 0.1 eV, and their lifetimes, which would smooth peaks and dips, are left out.", "A reflectance is a flat surface's at normal incidence, and the colour is that of its mirror reflection in daylight. They and ε are means over polarisations. The film is free-standing and has that mean ε, and the sunlight is AM1.5G. The sphere is far smaller than the wavelength, and a value for a range is a mean over photon energy. The dip is the lowest clear local minimum from 390 to 750 nm, and its place is only rough.", "The lowest plasmon is taken as the first energy at which ε₁ rises through zero with an ε₂ under 2, or under 5 if that zero is sharp. The strongest peak of energy loss can lie far higher."], "values": {"unscreened_plasma_energy_of_free_electrons_eV": 3.71, "least_unscreened_plasma_energy_over_polarisations_eV": 3.2, "polarisation_of_plasmon_and_onset": "in the direction in which the crystal conducts best", "lowest_plasmon_eV": 1.6, "interband_onset_eV": null, "width_of_clear_window_above_plasmon_eV": 0.75, "reflectance_percent": {"450 nm": 19, "550 nm": 14, "633 nm": 8, "650 nm": 8}, "permittivity_at_633_nm": {"ε1": 2.6, "ε2": 1.1}, "dip_in_reflectance": {"wavelength_nm": 650, "reflectance_percent": 8}, "interband_ε2": {"0.5 eV": 1.1, "0.75 eV": 1.2, "1 eV": 6.8, "1.25 eV": 5.1, "1.5 eV": 2.4, "2 eV": 0.91, "3 eV": 2.0, "5 eV": 7.7}, "colour_CIELAB": {"L*": 44, "a*": -8, "b*": -13, "C*": 15}, "sunlight_absorbed_by_an_opaque_piece_percent": 65, "daylight_through_a_10_nm_film_percent": 84, "width_of_hyperbolic_range_eV": 0.0, "absorption_of_a_small_sphere_in_water_um2_per_um3": {"400 to 700 nm": 5.9, "700 to 1350 nm": 23}, "mean_interband_ε2_from_800_to_2500_nm": 3.8}, "structure": {"cell": {"a": 12.8, "b": 5.703, "c": 8.048, "beta": 108.42}, "sites": [["Y", "2a", 0, 0, 0], ["Y", "4i", 0.3397, 0, 0.6725], ["Y", "4i", 0.3421, 0, 0.1683], ["P", "2b", 0, 0.5, 0], ["Se", "2d", 0, 0.5, 0.5], ["Se", "4i", 0.1682, 0, 0.8332], ["Se", "4i", 0.1693, 0, 0.3347]], "relaxed_in": "r²SCAN+rVV10", "starting_structure": "a guess, made by putting other elements into another crystal's structure, and relaxing or resizing it with learned potentials"}, "ground_state": {"method": "r²SCAN+rVV10", "program": "dft", "energy_above_hull_meV_per_atom": 0, "magnetic_order": "none"}, "notes_on_the_results": {"notes": ["The free electrons' plasma energy is 3.71 eV (4.1 along b, 3.8 at 37° from c and 3.2 at 18° from a). The plasmon is given for light polarised in the direction in which the crystal conducts best. With the transitions between bands, the lowest plasmon lies at 1.60 eV, where that polarisation's ε₁ rises through zero and ε₂, with the free electrons' part, is 0.79.", "Up to 8 eV, the mean ε₂ of the transitions between bands has local peaks of 7.9 at 1.1 eV, 7.8 at 5.1 eV and 7.7 at 6.5 eV. For light polarised in the direction in which the crystal conducts best, the ε₂ of the transitions between bands is already over 1 at 0.3 eV, the lowest energy that is looked at, so no onset is given. But it falls under 1 higher up. Counting only energies below 5 eV, it stays there longest from 1.24 eV, and that stretch ends at 2.35 eV. It stays under 1 from the plasmon up to 2.35 eV, which is a clear window of 0.75 eV.", "At 633 nm, depending on the polarisation, the reflectance runs from 7 to 10%, a contrast of 3 points.", "Between 0.5 and 5 eV, a small sphere of it in water absorbs with its most prominent peak at 1.34 eV, where its cross-section for each volume is 50 μm² per μm³ and ε is −3.2 + 1.4i for the polarisation that absorbs most. The sphere's plasmon needs ε₁ near −3.5 and a small ε₂.", "From 0.75 eV to 1.12 eV, ε₁ is negative for one polarisation and positive for another, and that is the widest of several such stretches. But to count as hyperbolic it has to be larger in size than ε₂ in both, and no such range is 0.05 eV wide. Within that stretch it comes nearest at 0.84 eV, where ε is −18 + 3.3i along b and 6.8 + 9.4i at 27° from a."]}, "run_times": {"this_property": ["r²SCAN+rVV10 single point with independent-particle optics (11 atoms, 240 k-points, 120-point k-mesh for the optics, 174 bands, k·p interpolation between the k-points): 52 s on 16 vCPUs (AMD EPYC)."]}}